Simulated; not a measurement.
{"series": "Permittivity and gap: perovskite KMO₃, as a (110) film at 0% biaxial strain", "what_changes": "M", "about": "These values are gathered from the members' own records, and the series may have further members that aren't given here. A pair of members is compared in the methods that have both. The methods disagree on it if two put it in opposite orders, each by more than any stated margin, and it's otherwise too close to tell if one is within that margin. Signs are counted likewise. A percentage is null where the mean size is within the margin. Agreement between methods doesn't show that they're right.", "quantities": [{"quantity": "1000 over the static permittivity normal to the film", "methods_and_checks": [{"for": ["Nb"], "about": "DFT in VASP at 0 K, in small ordered cells, from structures that the learned potential PET-MAD proposed. Each functional has its own relaxations. A ferroelectric cell's permittivity is that of one frozen domain. So a dopant or strain that makes it more polar can lower it here, and yet raise it at room temperature, by bringing the Curie point nearer. No such permittivity has a check against measurements. Of the checks against measurements that bear on such cells, r²SCAN+rVV10 passed 2 and missed 3, as the members' records say."}, {"for": ["Ta"], "about": "DFT in VASP at 0 K, in small ordered cells, from structures that the learned potential PET-MAD proposed. Each functional has its own relaxations. A ferroelectric cell's permittivity is that of one frozen domain. So a dopant or strain that makes it more polar can lower it here, and yet raise it at room temperature, by bringing the Curie point nearer. No such permittivity has a check against measurements. Of the checks against measurements that bear on such cells, r²SCAN+rVV10 passed 2 and missed 3, as the members' records say. "}]}, {"quantity": "1000 over the mean static permittivity", "methods_and_checks": [{"for": ["Nb"], "about": "DFT in VASP at 0 K, in small ordered cells, from structures that the learned potential PET-MAD proposed. Each functional has its own relaxations. A ferroelectric cell's permittivity is that of one frozen domain. So a dopant or strain that makes it more polar can lower it here, and yet raise it at room temperature, by bringing the Curie point nearer. No such permittivity has a check against measurements. Of the checks against measurements that bear on such cells, r²SCAN+rVV10 passed 2 and missed 3, as the members' records say."}, {"for": ["Ta"], "about": "DFT in VASP at 0 K, in small ordered cells, from structures that the learned potential PET-MAD proposed. Each functional has its own relaxations. A ferroelectric cell's permittivity is that of one frozen domain. So a dopant or strain that makes it more polar can lower it here, and yet raise it at room temperature, by bringing the Curie point nearer. No such permittivity has a check against measurements. Of the checks against measurements that bear on such cells, r²SCAN+rVV10 passed 2 and missed 3, as the members' records say. "}]}, {"quantity": "the permittivity between fields of ±1 MV/cm normal to the film", "methods_and_checks": ["DFT in VASP at 0 K, in small ordered cells, from structures that the learned potential PET-MAD proposed. Each functional has its own relaxations. Of the checks against measurements that bear on such cells, r²SCAN+rVV10 passed none and missed 1, as the members' records say."]}, {"quantity": "the gap, in eV", "methods_and_checks": ["DFT in VASP at 0 K, in small ordered cells, from structures that the learned potential PET-MAD proposed. Each functional has its own relaxations, but for the hybrids and any G₀W₀, which are on the r²SCAN+rVV10 structures. Of the checks against measurements that bear on such cells, HSE06 passed 1 and missed none, as the members' records say."], "agreement": {"margin": 0.02, "all methods": {"on_each_pair's_order": {"agree": 0, "disagree": 1}}, "PBEsol against r²SCAN+rVV10": {"on_each_pair's_order": {"agree": 0, "disagree": 0, "too_close_to_tell": 1}, "mean_difference": -0.48, "mean_absolute_difference_as_percent_of_the_mean_size": 18.4}, "LDA against r²SCAN+rVV10": {"on_each_pair's_order": {"agree": 0, "disagree": 0, "too_close_to_tell": 1}, "mean_difference": -0.6, "mean_absolute_difference_as_percent_of_the_mean_size": 22.9}, "HSE06 against r²SCAN+rVV10": {"on_each_pair's_order": {"agree": 0, "disagree": 0, "too_close_to_tell": 1}, "mean_difference": 0.96, "mean_absolute_difference_as_percent_of_the_mean_size": 36.7}, "dielectric-dependent hybrid against r²SCAN+rVV10": {"on_each_pair's_order": {"agree": 0, "disagree": 0, "too_close_to_tell": 1}, "mean_difference": 1.14, "mean_absolute_difference_as_percent_of_the_mean_size": 43.6}}}]}